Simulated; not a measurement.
{"formula": "ScNbIr2Sb2", "space_group": "Pmn2_1", "property": "Pockels effect", "method": {"name": "r²SCAN perturbation theory for χ⁽²⁾, the Raman tensors, the Born charges and the vibrations at Γ, in a clamped cell at 0 K and at low optical frequency", "program": "The DFT code, with our own scripts for combining those by Veithen, Gonze and Ghosez's formula", "known_error": "In our tests on three crystals whose gaps in r²SCAN are under 1.5 eV, CdSe's r was 0.9 times the measured one, GaAs's 1.4 times, and CuCl's had the wrong sign."}, "notes": ["r is in Voigt's notation, with x, y and z along a, b and c. Symmetry gives the entries that aren't listed, and all change sign in the inverted crystal.", "Each largest value is over all polarisations of the light and directions of the field. The field's sense, which isn't given, is the one that makes r positive, and its parts' signs follow that.", "A field E changes the refractive index n by −n³rE/2.", "The values leave out spin–orbit coupling."], "caution": "The crystal's structure or ground state is in some doubt; see the notes after the results.", "structure": {"cell": {"a": 4.424, "b": 8.835, "c": 6.245}, "sites": [["Sc", "2a", 0, 0.1246, 0], ["Nb", "2a", 0, 0.6238, 0.0133], ["Ir", "2a", 0, 0.3851, 0.2717], ["Ir", "2a", 0, 0.8622, 0.2421], ["Sb", "2a", 0, 0.1197, 0.4971], ["Sb", "2a", 0, 0.6308, 0.5179]], "relaxed_in": "r²SCAN", "starting_structure": "a calculated one from the Open Quantum Materials Database"}, "values": {"largest_r_pm_per_V": 0.65, "largest_n3r_pm_per_V": 41.3, "largest_n3r_over_the_permittivity_along_the_field_pm_per_V": 1.81, "of_the_largest_r": {"light_polarised": "at θ = 40° from z and φ = 0° from x", "field": "at θ = 32° from z and φ = 0° from x", "electrons_part_pm_per_V": -0.26, "ions_part_pm_per_V": 0.9, "clamped_permittivity_along_the_field": 22.8, "vibrations_that_give_most": [{"frequency_cm-1": 196, "part_pm_per_V": 0.29, "kinetic_energy": "63% on Nb and 31% on Ir"}, {"frequency_cm-1": 212, "part_pm_per_V": 0.27, "kinetic_energy": "72% on Nb and 11% on Ir"}, {"frequency_cm-1": 248, "part_pm_per_V": 0.11, "kinetic_energy": "89% on Sc"}]}, "r_pm_per_V": {"r33": 0.58, "r13": 0.51, "r51": 0.34, "r42": -0.17, "r23": -0.15}, "electrons_parts_pm_per_V": {"r33": 0.48, "r13": -0.57, "r51": -0.58, "r42": 0.56, "r23": 0.56}, "ions_parts_pm_per_V": {"r33": 0.1, "r13": 1.08, "r51": 0.92, "r42": -0.73, "r23": -0.71}, "refractive_indices_for_light_polarised": {"along a": 4.004, "along b": 3.984, "along c": 3.993}}, "ground_state": {"method": "r²SCAN", "program": "dft", "energy_above_hull_meV_per_atom": 0, "magnetic_order": "none"}, "notes_on_the_results": {"notes": ["The electrons' response keeps r²SCAN's own gap, which is about 0.7 eV on its k-mesh, though a mesh can miss the band edges. The cell is clamped, as above its acoustic resonances, so the part that a piezoelectric strain adds is left out.", "The product n³r is largest for about the same light and field as r.", "The ratio of n³r to the clamped permittivity along the field is largest for about the same light and field as r.", "The remaining notes are on the crystal's structure and ground state.", "Without spin–orbit coupling, a narrow gap in r²SCAN of a compound of Sb, Te, Hg or Tl can be too wide as well as too narrow."]}, "run_times": {"this_property": ["r²SCAN DFPT Raman tensors and χ⁽²⁾ with their ground state (12 atoms, 60 k-points, 350-point k-mesh for the density and further k-points of its own for the field's response): 13 min on 16 vCPUs (Intel Xeon).", "r²SCAN DFPT Γ-point phonons, permittivity and Born charges with their ground state (12 atoms, 96 k-points, further k-points of its own for the field's response): 2.9 min on 16 vCPUs (Intel Xeon).", "Together these used 4.2 vCPU-hours."]}}